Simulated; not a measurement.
{"formula": "LiH3As2O7", "space_group": "C2/m", "property": "spin–orbit splittings at the band edges", "method": {"name": "r²SCAN with spin–orbit coupling", "program": "dft", "known_error": "In our tests on 11 semiconductors with no atom heavier than tellurium, r²SCAN's split-off energies were typically 5% under the measured ones (in Carrier and Wei, arXiv:cond-mat/0403409), while its gaps are usually too narrow, and its spin splittings have had only one test against measurement (Sakano et al., arXiv:1205.3005)."}, "notes": ["The bands, and so the gap, were made self-consistent with spin–orbit coupling, with no atom moved.", "The crystal has an inversion, which with time reversal keeps every level twofold, so no band's spins are split.", "Coordinates of k are in the reciprocal axes of the conventional cell.", "The remaining notes are on the crystal's structure and ground state.", "The gap in r²SCAN is typically 20 to 30% too narrow, by our tests."], "structure": {"cell": {"a": 11.465, "b": 9.175, "c": 5.62, "beta": 115.52}, "sites": [["Li", "4g", 0, 0.1512, 0], ["H", "4i", 0.3121, 0, 0.6743], ["H", "8j", 0.1309, 0.1522, 0.5058], ["As", "4h", 0, 0.3472, 0.5], ["As", "4i", 0.2707, 0, 0.0443], ["O", "4i", 0.1336, 0, 0.0674], ["O", "4i", 0.2325, 0, 0.7106], ["O", "4i", 0.4233, 0, 0.5902], ["O", "8j", 0.0747, 0.2197, 0.3709], ["O", "8j", 0.1368, 0.346, 0.8389]], "relaxed_in": "r²SCAN", "starting_structure": "a measured one from the Crystallography Open Database"}, "values": {"r²SCAN_gap_without_the_coupling_eV": 4.43, "r²SCAN_gap_with_the_coupling_eV": 4.43, "valence_top_at": "near k = (0.08, 0, 0.33)", "conduction_bottom_at": "Γ", "valence_spin_splitting_meV": 0, "valence_spin_splitting_coefficient_α_eV_Å": 0, "conduction_spin_splitting_meV": 0, "conduction_spin_splitting_coefficient_α_eV_Å": 0}, "ground_state": {"method": "r²SCAN", "program": "dft", "energy_above_hull_meV_per_atom": 0, "magnetic_order": "none"}, "notes_on_the_results": {"notes": ["Without the coupling, neither edge is a threefold level that lies clear of the other bands, so no split-off energy is given."]}, "run_times": {"this_property": ["r²SCAN+SOC single point with band energies (26 atoms, 36 k-points, with a search for the band edges over many further k-points): 15 s on 16 vCPUs (AMD EPYC)."]}}